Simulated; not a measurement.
{"material": "amorphous Ti₂Y₂O₇ on monolayer MoS₂", "family": "amorphous insulators on monolayer channels", "design": {"channel": "MoS2", "host": "Y", "guest": "Ti", "share": 0.5, "nitrogen": 0}, "what": "one periodic stack of amorphous Ti₂Y₂O₇ and monolayer MoS₂, with two interfaces", "formula": "Mo12Ti20Y20H8O74S24", "method": "A stack is periodic, with one perfect trigonal prismatic sheet of 12 formula units between the two faces of a film of the insulator. The film was melted and quenched alone by the learned potential PET-MAD, with every mass set to 25 u, and four hydrogens on each face, which extra anions balance (two H₂O in an oxide). Restraints kept it within 21 Å, the anions apart, and each hydrogen on an anion near its face. That potential, with D3's dispersion, laid the sheet on the film and set the stack's height. Then r²SCAN+rVV10 relaxed its atoms for up to about eight steps at Γ, and r²SCAN at one other k-point lined up the sheet and the film's middle by the potentials at their atoms. The insulator's edges are medians over 6 cells of the glass alone, which PET-MAD quenched and r²SCAN relaxed. They are from PBE0 with 1/ε∞ of exact exchange, in one snapshot of PET-MAD's zero-point and 300 K vibrations. The sheet is cut from the 2H crystal, as r²SCAN+rVV10 relaxes that. Its edges are the free sheet's in HSE06, each moved as spin–orbit coupling moves r²SCAN's. The code is our DFT code, but for the crystal, the spin–orbit shifts and the glass's ε∞, which are VASP's.", "check_against_measurements": {"summary": "This method failed its check, against 20 barriers for holes by photoemission on MoS₂ and WS₂ of one or more layers. A change of insulator was 1.31 eV off (root mean square), where 0.5 was allowed and predicting no change gives 1.28. The values were 1.0 eV off, and the worst, one each of TiO₂ and ZnO, 2.5 eV. Three changes of channel on silica were 0.95 eV off, against 0.57. Six conduction edges by internal photoemission were from 0.4 eV too low to 1.4 eV too high. These figures are from before hydrogen was tethered to the anions in the melt. The channel's gap, which the barrier for electrons subtracts, is unchecked, as are the density, the permittivity and the bonds.", "properties": {}}, "caveats": ["The barriers rest on the dipoles of the film's faces, which the potential and the assumed amount of hydrogen set, and the standard errors leave that out. The potential feels no long-range field, and nothing keeps a film unpolarised. So a stack's barriers are for the film's middle, between faces whose own can differ by 2 eV. An insulator that is grown on a sheet may meet it quite differently, and its screening of the sheet's gap isn't included.", "A stack has a gap if r²SCAN gives it over 0.3 eV at its one k-point. The others are averaged in, and the mean is unsound if they are the majority.", "By our own rule, a cell is partly crystallised if its cations' strongest Bragg peak is over half a perfect crystal's. Glassy ones have 0.15 to 0.4 of it, and some lie between.", "The hybrid's gaps of these glasses can miss those of real films by about 2 eV either way. Silica's is 9.9 eV against a measured 8.9 (Afanas'ev and Stesmans, 2000).", "The quick quench leaves defects in some films, such as molecules of water, or silicon with under four anions."], "against_photoemission": "This very pair wasn't compared. In the check's TiO₂ on monolayer MoS₂, the barrier for holes is within 0.1 eV of one group's measured value. In the check's TiO₂ on multilayer MoS₂, the barrier for holes is 2.49 eV above one group's measured value. Those two groups' measurements conflict by about 2.5 eV, once the calculated change with thickness is allowed for. This design may miss by another amount.", "this_stack": {"electron_barrier_ev": 1.674, "hole_barrier_ev": 1.46, "r2scan_gap_at_one_k_point_ev": 2.117}, "mean_of_all_stacks": {"electron_barrier_ev": 2.047, "hole_barrier_ev": 1.086, "percent_with_a_gap": 100.0}, "partly_crystallised": false, "strongest_bragg_peak_of_the_cations": 0.231, "closest_pair_across_without_hydrogen": {"atoms": "S–O", "angstrom": 2.99}, "hydrogens_on_no_anion": 0, "oxygens_with_two_or_more_hydrogens": 1, "quench_ps": 15.3, "structure_from_learned_potential": {"lattice_angstrom": [[11.0, 0.0, 0.0], [-5.5, 9.526, 0.0], [0.0, 0.0, 23.479]], "sites_fractional": [["Mo", 0.2015, 0.6855, 0.0669], ["S", 0.8685, 0.3521, 0.9999], ["S", 0.8667, 0.3511, 0.1322], ["Mo", 0.3682, 0.0182, 0.0658], ["S", 0.0353, 0.6851, 0.0001], ["S", 0.0342, 0.6851, 0.1327], ["Mo", 0.2007, 0.1843, 0.0659], ["S", 0.8704, 0.8543, 0.0011], ["S", 0.8691, 0.853, 0.1324], ["Mo", 0.3687, 0.5179, 0.0667], ["S", 0.0343, 0.1853, 0.0], ["S", 0.0347, 0.1847, 0.1326], ["Mo", 0.5354, 0.8525, 0.066], ["S", 0.2035, 0.519, 0.0018], ["S", 0.2016, 0.5185, 0.1337], ["Mo", 0.5348, 0.3508, 0.0657], ["S", 0.2023, 0.0188, 0.9999], ["S", 0.2026, 0.0194, 0.1323], ["Mo", 0.7028, 0.6847, 0.0663], ["S", 0.3676, 0.3515, 0.9997], ["S", 0.3672, 0.351, 0.1317], ["Mo", 0.8686, 0.02, 0.0663], ["S", 0.5357, 0.6845, 0.0008], ["S", 0.5359, 0.6858, 0.1323], ["Mo", 0.7014, 0.1847, 0.0654], ["S", 0.3679, 0.8507, 0.0], ["S", 0.3689, 0.8528, 0.1324], ["Mo", 0.8683, 0.518, 0.0661], ["S", 0.5344, 0.1843, 0.9993], ["S", 0.5353, 0.1841, 0.1316], ["Mo", 0.0366, 0.8526, 0.0663], ["S", 0.7023, 0.5178, 0.0001], ["S", 0.7017, 0.5179, 0.1323], ["Mo", 0.0342, 0.3508, 0.0668], ["S", 0.702, 0.0182, 0.9993], ["S", 0.7015, 0.0195, 0.1321], ["O", 0.6152, 0.7391, 0.7939], ["Y", 0.6614, 0.9764, 0.8143], ["Ti", 0.1911, 0.4246, 0.7227], ["Y", 0.3237, 0.3388, 0.8274], ["O", 0.6613, 0.7203, 0.5064], ["O", 0.8404, 0.2971, 0.6046], ["O", 0.3972, 0.5353, 0.8765], ["Ti", 0.9785, 0.404, 0.8186], ["O", 0.1038, 0.3685, 0.5149], ["O", 0.125, 0.3597, 0.8048], ["O", 0.9566, 0.8649, 0.5321], ["Y", 0.7275, 0.3563, 0.5129], ["Y", 0.642, 0.6069, 0.4262], ["O", 0.8511, 0.9582, 0.8372], ["O", 0.7199, 0.3923, 0.4102], ["Ti", 0.4941, 0.4186, 0.5649], ["Y", 0.2243, 0.8897, 0.388], ["O", 0.7396, 0.8779, 0.5986], ["O", 0.8865, 0.7044, 0.8032], ["O", 0.2179, 0.0467, 0.4411], ["Y", 0.7524, 0.4974, 0.6472], ["O", 0.1294, 0.1762, 0.864], ["O", 0.2842, 0.1928, 0.346], ["O", 0.494, 0.3884, 0.6969], ["O", 0.7307, 0.6941, 0.8989], ["Y", 0.4977, 0.2008, 0.7562], ["O", 0.3182, 0.6595, 0.4953], ["Y", 0.4978, 0.7243, 0.5651], ["O", 0.5133, 0.158, 0.4974], ["O", 0.3656, 0.119, 0.6806], ["Y", 0.0686, 0.7693, 0.5884], ["Ti", 0.1084, 0.1137, 0.3886], ["Y", 0.7791, 0.2026, 0.6984], ["O", 0.3579, 0.5276, 0.7632], ["O", 0.0004, 0.66, 0.6779], ["O", 0.9949, 0.0874, 0.452], ["O", 0.5813, 0.8911, 0.4183], ["Ti", 0.545, 0.0142, 0.4652], ["O", 0.8326, 0.593, 0.5607], ["O", 0.5994, 0.3296, 0.5921], ["O", 0.0829, 0.5028, 0.8845], ["Y", 0.0751, 0.3906, 0.6057], ["O", 0.901, 0.8005, 0.6409], ["O", 0.5637, 0.4287, 0.4918], ["Ti", 0.7453, 0.4996, 0.7887], ["O", 0.9273, 0.4481, 0.466], ["O", 0.3328, 0.2462, 0.5857], ["O", 0.7943, 0.0078, 0.7073], ["O", 0.5941, 0.0516, 0.6375], ["O", 0.5025, 0.7617, 0.6604], ["Ti", 0.21, 0.9267, 0.8294], ["O", 0.4321, 0.5857, 0.4185], ["O", 0.0067, 0.2913, 0.7006], ["O", 0.2851, 0.839, 0.8607], ["O", 0.9959, 0.9596, 0.7217], ["O", 0.136, 0.835, 0.7578], ["O", 0.0416, 0.935, 0.3532], ["O", 0.0848, 0.698, 0.4411], ["Y", 0.1743, 0.4936, 0.3314], ["Y", 0.4279, 0.0885, 0.5918], ["Ti", 0.404, 0.7454, 0.4182], ["O", 0.984, 0.5169, 0.339], ["O", 0.5683, 0.0436, 0.746], ["O", 0.5302, 0.4281, 0.3645], ["O", 0.2653, 0.3974, 0.6531], ["Ti", 0.1177, 0.5799, 0.4875], ["Y", 0.758, 0.079, 0.5678], ["O", 0.3815, 0.4962, 0.5439], ["Ti", 0.1835, 0.7054, 0.7126], ["O", 0.3353, 0.1149, 0.8206], ["O", 0.3021, 0.7298, 0.3549], ["Y", 0.5454, 0.6167, 0.7111], ["O", 0.5285, 0.8225, 0.8789], ["O", 0.0676, 0.9035, 0.8787], ["Ti", 0.5707, 0.6863, 0.8682], ["O", 0.752, 0.6205, 0.7209], ["Ti", 0.9148, 0.5563, 0.3992], ["O", 0.4884, 0.3086, 0.2507], ["Ti", 0.8914, 0.969, 0.6538], ["Ti", 0.9526, 0.7755, 0.724], ["Ti", 0.323, 0.2639, 0.6724], ["O", 0.8472, 0.6748, 0.3889], ["Y", 0.2922, 0.6526, 0.8349], ["Ti", 0.883, 0.8194, 0.8594], ["Ti", 0.7907, 0.7449, 0.5602], ["O", 0.1596, 0.4818, 0.4221], ["O", 0.0927, 0.5908, 0.5627], ["O", 0.4722, 0.08, 0.3816], ["Y", 0.133, 0.0875, 0.5233], ["O", 0.2221, 0.9686, 0.5611], ["O", 0.7525, 0.1606, 0.4832], ["O", 0.224, 0.2438, 0.7403], ["O", 0.617, 0.1533, 0.8594], ["O", 0.8489, 0.2104, 0.7982], ["O", 0.6039, 0.5806, 0.6109], ["O", 0.8252, 0.4312, 0.8375], ["O", 0.2985, 0.8448, 0.6525], ["O", 0.2692, 0.2921, 0.4558], ["O", 0.091, 0.5593, 0.7743], ["O", 0.0596, 0.2425, 0.3591], ["O", 0.9837, 0.1166, 0.6036], ["O", 0.321, 0.452, 0.2867], ["Ti", 0.2901, 0.4592, 0.4733], ["Y", 0.9604, 0.2646, 0.4382], ["Y", 0.4316, 0.2393, 0.4266], ["O", 0.1827, 0.5615, 0.6734], ["O", 0.3564, 0.7808, 0.751], ["Ti", 0.4019, 0.3544, 0.3062], ["O", 0.36, 0.8811, 0.453], ["O", 0.5657, 0.4145, 0.8092], ["O", 0.5434, 0.9358, 0.5351], ["O", 0.7299, 0.3676, 0.7296], ["Y", 0.0022, 0.1316, 0.7796], ["Ti", 0.4696, 0.8971, 0.6865], ["H", 0.4742, 0.3068, 0.2103], ["H", 0.9553, 0.8489, 0.3651], ["H", 0.6633, 0.3991, 0.3789], ["H", 0.5265, 0.1, 0.3474], ["H", 0.5538, 0.14, 0.8906], ["H", 0.6939, 0.2517, 0.8603], ["H", 0.1188, 0.0939, 0.8835], ["H", 0.0845, 0.4536, 0.9183]]}, "structure_after_r2scan": {"lattice_angstrom": [[11.0, 0.0, 0.0], [-5.5, 9.526, 0.0], [0.0, 0.0, 23.479]], "sites_fractional": [["Mo", 0.22, 0.6958, 0.0687], ["S", 0.8866, 0.3621, 0.002], ["S", 0.8863, 0.3615, 0.1351], ["Mo", 0.3865, 0.0284, 0.0684], ["S", 0.0533, 0.6955, 0.0018], ["S", 0.0535, 0.6955, 0.1352], ["Mo", 0.2198, 0.1952, 0.0685], ["S", 0.8878, 0.8632, 0.0028], ["S", 0.8871, 0.8623, 0.1352], ["Mo", 0.3868, 0.5284, 0.0687], ["S", 0.0528, 0.1954, 0.0021], ["S", 0.0536, 0.1956, 0.1353], ["Mo", 0.5531, 0.8621, 0.0685], ["S", 0.2212, 0.5293, 0.0028], ["S", 0.2202, 0.5289, 0.1354], ["Mo", 0.553, 0.3617, 0.0684], ["S", 0.2202, 0.0288, 0.0019], ["S", 0.2206, 0.0291, 0.1352], ["Mo", 0.7203, 0.6953, 0.0686], ["S", 0.3863, 0.3617, 0.0016], ["S", 0.3859, 0.3619, 0.1347], ["Mo", 0.8867, 0.0291, 0.0689], ["S", 0.5531, 0.6951, 0.0026], ["S", 0.5535, 0.6954, 0.1352], ["Mo", 0.7201, 0.195, 0.0682], ["S", 0.3865, 0.8619, 0.0019], ["S", 0.3867, 0.8623, 0.1351], ["Mo", 0.8869, 0.5286, 0.0687], ["S", 0.553, 0.1951, 0.0016], ["S", 0.5536, 0.1946, 0.1345], ["Mo", 0.054, 0.8624, 0.0687], ["S", 0.7203, 0.5283, 0.0023], ["S", 0.7198, 0.5283, 0.1351], ["Mo", 0.0533, 0.362, 0.0688], ["S", 0.7201, 0.0282, 0.0017], ["S", 0.7197, 0.0288, 0.135], ["O", 0.6064, 0.7336, 0.7943], ["Y", 0.6532, 0.9727, 0.8113], ["Ti", 0.1854, 0.4202, 0.7203], ["Y", 0.3171, 0.3388, 0.8258], ["O", 0.6532, 0.7151, 0.5059], ["O", 0.8327, 0.2939, 0.6028], ["O", 0.3883, 0.5348, 0.876], ["Ti", 0.9714, 0.4005, 0.8183], ["O", 0.0964, 0.3406, 0.5156], ["O", 0.1182, 0.3584, 0.802], ["O", 0.9493, 0.8631, 0.532], ["Y", 0.7249, 0.3536, 0.5132], ["Y", 0.6313, 0.6066, 0.4241], ["O", 0.8433, 0.9566, 0.8347], ["O", 0.7163, 0.376, 0.4092], ["Ti", 0.4901, 0.4156, 0.5635], ["Y", 0.2239, 0.8908, 0.3861], ["O", 0.7293, 0.8704, 0.5987], ["O", 0.8781, 0.7, 0.8038], ["O", 0.2173, 0.0469, 0.441], ["Y", 0.7441, 0.4942, 0.6473], ["O", 0.1217, 0.1773, 0.8626], ["O", 0.2869, 0.1845, 0.343], ["O", 0.4872, 0.386, 0.6957], ["O", 0.7247, 0.7002, 0.9009], ["Y", 0.4889, 0.197, 0.7561], ["O", 0.313, 0.6537, 0.4948], ["Y", 0.4909, 0.7192, 0.5651], ["O", 0.5094, 0.1538, 0.4975], ["O", 0.3597, 0.1169, 0.6793], ["Y", 0.0617, 0.7647, 0.5884], ["Ti", 0.1118, 0.1169, 0.3884], ["Y", 0.7708, 0.2, 0.6968], ["O", 0.3502, 0.5249, 0.7618], ["O", 0.992, 0.6552, 0.6782], ["O", 0.9903, 0.0822, 0.4489], ["O", 0.5776, 0.8866, 0.4175], ["Ti", 0.541, 0.0102, 0.4646], ["O", 0.8273, 0.5896, 0.561], ["O", 0.5932, 0.3266, 0.5916], ["O", 0.0769, 0.4854, 0.8863], ["Y", 0.0675, 0.3869, 0.6041], ["O", 0.8926, 0.7948, 0.6408], ["O", 0.5613, 0.4264, 0.4904], ["Ti", 0.7379, 0.4961, 0.7887], ["O", 0.926, 0.448, 0.4668], ["O", 0.3277, 0.2424, 0.5836], ["O", 0.7847, 0.0039, 0.708], ["O", 0.5866, 0.047, 0.6358], ["O", 0.4913, 0.757, 0.66], ["Ti", 0.1994, 0.924, 0.8296], ["O", 0.418, 0.578, 0.4159], ["O", 0.9989, 0.2894, 0.6993], ["O", 0.2708, 0.8337, 0.8622], ["O", 0.9861, 0.9553, 0.7215], ["O", 0.1274, 0.8335, 0.7577], ["O", 0.0437, 0.9342, 0.3527], ["O", 0.0758, 0.6997, 0.4385], ["Y", 0.1767, 0.4887, 0.3336], ["Y", 0.4205, 0.0853, 0.5901], ["Ti", 0.3999, 0.7423, 0.4181], ["O", 0.9816, 0.506, 0.3401], ["O", 0.5603, 0.042, 0.7438], ["O", 0.5275, 0.4235, 0.3649], ["O", 0.2583, 0.3941, 0.6507], ["Ti", 0.115, 0.5884, 0.4842], ["Y", 0.7518, 0.0738, 0.5673], ["O", 0.3756, 0.4912, 0.5428], ["Ti", 0.1744, 0.7012, 0.7133], ["O", 0.3264, 0.1121, 0.8204], ["O", 0.2956, 0.7255, 0.3555], ["Y", 0.5385, 0.6145, 0.7103], ["O", 0.5194, 0.8231, 0.8772], ["O", 0.0583, 0.9056, 0.8783], ["Ti", 0.5627, 0.6869, 0.869], ["O", 0.7442, 0.6176, 0.7211], ["Ti", 0.9066, 0.5474, 0.3978], ["O", 0.4988, 0.3118, 0.2496], ["Ti", 0.8798, 0.9617, 0.654], ["Ti", 0.9441, 0.7716, 0.7235], ["Ti", 0.3169, 0.2607, 0.6707], ["O", 0.8324, 0.6593, 0.3866], ["Y", 0.2838, 0.6521, 0.835], ["Ti", 0.8737, 0.8181, 0.8583], ["Ti", 0.784, 0.7407, 0.5597], ["O", 0.1489, 0.4774, 0.4252], ["O", 0.0894, 0.5885, 0.5605], ["O", 0.4711, 0.0749, 0.3821], ["Y", 0.1257, 0.0854, 0.5222], ["O", 0.2131, 0.9649, 0.5608], ["O", 0.7478, 0.156, 0.4828], ["O", 0.2181, 0.2413, 0.7386], ["O", 0.6039, 0.1533, 0.8537], ["O", 0.8415, 0.2083, 0.7971], ["O", 0.5969, 0.5773, 0.6102], ["O", 0.8191, 0.4288, 0.8376], ["O", 0.2875, 0.8399, 0.6522], ["O", 0.2644, 0.2899, 0.4488], ["O", 0.0822, 0.5622, 0.7761], ["O", 0.0645, 0.2467, 0.3591], ["O", 0.9728, 0.1098, 0.6047], ["O", 0.3245, 0.449, 0.2879], ["Ti", 0.2771, 0.4496, 0.4745], ["Y", 0.9535, 0.2594, 0.4371], ["Y", 0.4315, 0.2371, 0.4263], ["O", 0.1742, 0.5578, 0.6737], ["O", 0.3486, 0.7797, 0.7514], ["Ti", 0.4032, 0.3481, 0.3052], ["O", 0.3541, 0.8761, 0.4531], ["O", 0.5578, 0.4101, 0.809], ["O", 0.5381, 0.9296, 0.534], ["O", 0.7212, 0.3637, 0.7294], ["Y", 0.9949, 0.1302, 0.7778], ["Ti", 0.4598, 0.8942, 0.685], ["H", 0.5695, 0.3777, 0.2241], ["H", 0.9548, 0.8509, 0.3631], ["H", 0.6617, 0.3899, 0.3793], ["H", 0.5272, 0.1012, 0.348], ["H", 0.5373, 0.1394, 0.8834], ["H", 0.6841, 0.25, 0.8571], ["H", 0.1095, 0.0948, 0.8825], ["H", 0.1023, 0.4273, 0.9085]]}, "definitions": "The barrier for holes is the channel's valence edge less the insulator's, and that for electrons is the insulator's conduction edge less the channel's. By our own rule, the glass's valence edge passes over one filled level for every 20 anions, which in oxides usually puts it 0.2 to 0.7 eV under the highest, and with nitrogen can put it further. Its conduction edge passes over up to as many empty levels that are spread over fewer than ten atoms.", "run_times": ["r²SCAN and HSE06 on the channel in our DFT code, 2 runs (3 to 12 atoms): 8 to 30 s each on 16 vCPUs (AMD EPYC, Intel Xeon).", "melt, quench and vibrations of the glass with PET-MAD, 6 runs (99 atoms): 2,020 to 2,360 s each on 4 vCPUs (AMD EPYC).", "r²SCAN relaxation of the glass in our DFT code, 6 runs (99 atoms): 101 to 805 s each on 16 vCPUs (AMD EPYC, Intel Xeon).", "levels of the glass in our DFT code, once with HSE06 and twice with dielectric-dependent PBE0, 6 runs (99 atoms): 215 to 1,195 s each on 16 vCPUs (AMD EPYC, Intel Xeon).", "melt and quench of the film with PET-MAD, 16 runs (122 atoms): 1,054 to 2,323 s each on 4 vCPUs (AMD EPYC, Intel Xeon).", "relaxation of the sheet on the film with PET-MAD and D3, 16 runs (158 atoms): 390 to 633 s each on 4 vCPUs (AMD EPYC, Intel Xeon).", "r²SCAN+rVV10 relaxation of the stack in our DFT code, 16 runs (158 atoms): 59 to 191 s each on 16 vCPUs (AMD EPYC, Intel Xeon)."]}